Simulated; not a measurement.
{"formula": "CrFe2Rh9", "space_group": "P4/mmm", "property": "relaxed structure and formation energy", "method": {"name": "r²SCAN", "program": "dft", "known_error": "On magnetic metals in our tests, it missed measured formation enthalpies by 0.08 eV per atom and volumes by 2% on average. Its competing phases and elements may have used any of our builds. Put on one zero, their energies agreed within 0.13 meV per atom in nine of ten, but about one magnetic run in fifty ended in another state."}, "notes": ["A learned potential took the relaxation's first steps, and DFT finished it. No distortion of lower symmetry was looked for, except any that an order of spins or orbitals brings, so the crystal may be unstable against one.", "The hull is built from a list of measured and predicted phases of these elements, in the same method. Most of those were relaxed by a learned potential and then loosely by DFT, which in a few left the potential's cell as it was.", "In our tests the cohesive energies of 22 transition metals missed by 0.4 eV per atom on average, and a compound carries its elements' errors in proportion.", "The states at the Fermi level are averaged over about 0.1 eV.", "A label such as Rh1 counts that element's sites, in the structure's order.", "The formation energy is relative to antiferromagnetic bcc Cr, ferromagnetic bcc Fe and fcc Rh.", "Our list of phases has no other structure of this formula, so none was compared.", "r²SCAN puts the magnetic metals Cr, Fe and Co too low in energy beside many of their compounds, so one that has been made can seem unstable, most of all where that element is among its competing phases. In our tests, the formation energies of CoSb, Co₂P, Zr₂Co, HfCo₂, FeGe, FeSi and Cr₃Si lay about 0.1 to 0.2 eV per atom above measured ones, but those of Pt's alloys with Cr or Fe (CrPt₃, FePt, FePt₃ and Fe₃Pt) lay about as far below.", "r²SCAN can give a metal moments that are too large, or that the real one lacks, and can choose the wrong order."], "values": {"formation_energy_eV_per_atom": -0.123, "energy_above_hull_meV_per_atom": 9, "cohesive_energy_eV_per_atom": 5.27, "band_gap_eV": 0.0, "states_at_fermi_level_per_eV_per_atom": 0.82, "unenhanced_sommerfeld_coefficient_mJ_per_K2_per_mol_of_atoms": 1.94, "density_g_per_cm3": 11.17, "volume_Å3_per_atom": 13.5, "magnetic_order": "ferrimagnetic", "kind_of_order_is_decided_in_this_method": true, "net_moment_μB_per_formula_unit": 6.67, "dimensions_of_bonding": 3, "is_polar": false, "nearest_neighbours_Å": {"Fe–Rh": 2.66, "Cr–Rh": 2.67, "Rh–Rh": 2.67}, "neighbours": {"Cr": "12 Rh at 2.67 Å [cuboctahedron]", "Fe": "12 Rh (4 at 2.66, 4 at 2.67 and 4 at 2.70 Å) [cuboctahedron]", "Rh1": "8 Rh at 2.67 Å and 4 Cr at 2.67 Å [cuboctahedron]", "Rh2": "4 Fe at 2.66 Å and 8 Rh (4 at 2.67 and 4 at 2.68 Å) [cuboctahedron]", "Rh3": "4 Fe at 2.67 Å and 8 Rh at 2.68 Å [cuboctahedron]", "Rh4": "2 Cr at 2.67 Å, 8 Rh (6 at 2.67 and 2 at 2.68 Å) and 2 Fe at 2.70 Å [cuboctahedron]"}, "shortest_distances_of_other_pairs_Å": {"Fe–Fe": 3.74, "Cr–Cr": 3.78, "Cr–Fe": 3.81}, "lowest_mixture_of_other_formulas": [{"formula": "FeRh7", "space_group": "Fm-3m", "share_of_atoms": 0.444, "formation_energy_eV_per_atom": -0.065, "structure_is_from": "Alexandria"}, {"formula": "CrRh3", "space_group": "Pm-3m", "share_of_atoms": 0.333, "formation_energy_eV_per_atom": -0.155, "structure_is_from": "the Materials Project"}, {"formula": "FeRh", "space_group": "Pm-3m", "share_of_atoms": 0.222, "formation_energy_eV_per_atom": -0.235, "structure_is_from": "the Materials Project"}], "energy_above_that_mixture_meV_per_atom": 9}, "structure": {"cell": {"a": 3.775, "c": 11.367}, "sites": [["Cr", "1a", 0, 0, 0], ["Fe", "2g", 0, 0, 0.3355], ["Rh", "1c", 0.5, 0.5, 0], ["Rh", "2e", 0, 0.5, 0.5], ["Rh", "2h", 0.5, 0.5, 0.3325], ["Rh", "4i", 0, 0.5, 0.1657]], "relaxed_in": "r²SCAN", "before_relaxation": {"source": "a calculated one from the Alexandria database", "space_group": "P4/mmm", "cell": {"a": 3.799, "c": 11.408}, "sites": [["Cr", "1a", 0, 0, 0], ["Fe", "2g", 0, 0, 0.3338], ["Rh", "1c", 0.5, 0.5, 0], ["Rh", "2e", 0, 0.5, 0.5], ["Rh", "2h", 0.5, 0.5, 0.3321], ["Rh", "4i", 0, 0.5, 0.1643]]}}, "run_times": {"relaxation_and_ground_state": ["The learned potential PET-OMat, first guess at the structure, which DFT may not use (12 atoms): 7 s on 4 vCPUs (Intel Xeon).", "r²SCAN single point, 8 runs (12 atoms): from 13 s (196 k-points, light settings) to 23 s (196 k-points, spin-polarised, light settings) on 4 vCPUs (AMD EPYC), summing to 2.5 min.", "r²SCAN single point, 12 runs (spin-polarised): from 11 s (24 atoms, 100 k-points, light settings) to 20 s (24 atoms, 128 k-points, light settings) on 16 vCPUs (AMD EPYC), summing to 3.0 min.", "r²SCAN relaxation, 2 runs (12 atoms, 256 k-points, spin-polarised, 5 steps): 16 to 35 s each on 16 vCPUs.", "r²SCAN single point with band energies (12 atoms, 486 k-points, bands at 126 k-points, spin-polarised): 21 s on 16 vCPUs (AMD EPYC).", "Together these used 78 vCPU-minutes."]}}